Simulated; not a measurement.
{"formula": "Na2S", "space_group": "Fm-3m", "property": "relaxed structure and ground state", "method": {"name": "r²SCAN-L", "program": "VASP 6.6.1", "in_general": "The crystal is relaxed with density functional theory in VASP, a plane-wave PAW code, using r²SCAN-L, a meta-GGA functional that takes the density's Laplacian in place of the orbitals' kinetic energy, with spin. DFT starts from a learned potential's guess (PET-MAD or PET-OMat) where that lies near the starting structure, and from the starting structure too where the guess goes far. A few collinear magnetic orders are tried wherever a moment survives, and the relaxation keeps the starting symmetry unless such an order lowers it. All this is at 0 K, for perfectly ordered crystals, without zero-point energy, spin–orbit coupling, a Hubbard U or long-range dispersion forces. VASP gives the energies, forces and stresses, and our own optimiser moves the atoms and the cell, with the stress corrected for the finite cutoff. With moments it converges badly in VASP at these settings. In our tests on 16 small magnets a tenth of its runs failed, and only four crystals had a result after four or more hours on 16 CPUs. Four elements that it doesn't take here converged in it to energies that seem too low by over 0.1 eV per atom, and a compound could do the same.", "caveats": ["In our tests this functional took one or more elements, which it isn't run on, to energies that seem too low by over 0.1 eV per atom. A compound could do the same."]}, "structure": {"cell": {"a": 6.466}, "sites": [["Na", "8c", 0.25, 0.25, 0.25], ["S", "4a", 0, 0, 0]], "relaxed_in": "r²SCAN-L", "starting_structure": "a measured one from the Crystallography Open Database", "before_relaxation": {"space_group": "Fm-3m", "cell": {"a": 6.547}, "sites": [["Na", "8c", 0.25, 0.25, 0.25], ["S", "4a", 0, 0, 0]]}}, "values": {"volume_Å3_per_atom": 22.52, "density_g_per_cm3": 1.92, "formation_energy_eV_per_atom": -1.238, "band_gap_eV": 2.94, "least_direct_gap_eV": 2.94, "magnetic_order": "none"}, "measured": ["Measured at an unlisted temperature: a = 6.547 Å (Bonneau et al., Inorganic Chemistry 31, 2127, 1992; COD 4344366). The relaxed volume is 3.7% smaller."], "notes_on_the_results": {"notes": ["Relaxed Na₂S: space group Fm-3m, 3 atoms in the primitive cell, 22.52 Å³ per atom, 1.92 g/cm³", "Neighbours: Na has 4 S at 2.80 Å [NaS₄ tetrahedron]. S has 8 Na at 2.80 Å [SNa₈ cube]. The shortest Na–Na distance is 3.23 Å.", "Formation energy: −1.238 eV per atom, from bcc Na (space group Im-3m) and orthorhombic S₈ (space group Fddd).", "Magnetism: no moments survive from a start with parallel spins.", "Band gap (r²SCAN-L): 2.94 eV, direct, at Γ."]}, "run_times": {"this_calculation": ["VASP, r²SCAN-L single point, 2 runs (3 atoms): 60 s (7×7×7 k-mesh) and 74 s (4×4×4 k-mesh, spin-polarised, light settings) on 4 vCPUs (AMD EPYC).", "The learned potential PET-OMat, finite-difference Hessian to precondition DFT's relaxation (3 atoms): 13 s on 4 vCPUs (AMD EPYC).", "VASP, r²SCAN-L relaxation (3 atoms, 4×4×4 k-mesh, 2 steps): 2.5 min on 4 vCPUs (AMD EPYC).", "VASP, r²SCAN-L single point with band energies (3 atoms, 5×5×5 k-mesh, bands at 56 k-points): 97 s on 4 vCPUs (AMD EPYC).", "Together these used 26 vCPU-minutes."]}}